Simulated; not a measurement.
{"formula": "Ca2AuGe", "space_group": "P2_1/m", "property": "optical response and colour of a metal", "method": {"name": "r²SCAN", "program": "dft", "known_error": "In our tests on 21 metals, its reflectance near 633 nm missed the measured one by 4 percentage points in the median, but by 19 to 28 in copper, TiN and AuAl₂, and in an earlier test by 38 in VN."}, "notes": ["The spectrum is that of independent particles, without local fields or spin–orbit coupling. The free electrons' damping isn't calculated, but taken as 0.1 eV. The transitions between bands are smeared by 0.1 eV, and their lifetimes, which would smooth peaks and dips, are left out.", "A reflectance is a flat surface's at normal incidence, and the colour is that of its mirror reflection in daylight. They and ε are means over polarisations. The film is free-standing and has that mean ε, and the sunlight is AM1.5G. The sphere is far smaller than the wavelength, and a value for a range is a mean over photon energy.", "r²SCAN puts the filled d bands of Au too high, so any transitions from them begin too low, in a true metal by some tenths of an eV.", "The lowest plasmon is taken as the first energy at which ε₁ rises through zero with an ε₂ under 2, or under 5 if that zero is sharp. The strongest peak of energy loss can lie far higher. Over 8 eV ε₁ often grazes zero, so the plasmon can be many eV wide, and another zero could have counted. Its energy hasn't been tested against measurement."], "structure": {"cell": {"a": 5.775, "b": 4.514, "c": 8.223, "beta": 109.78}, "sites": [["Ca", "2e", 0.2071, 0.25, 0.4235], ["Ca", "2e", 0.717, 0.25, 0.9337], ["Au", "2e", 0.1559, 0.25, 0.7828], ["Ge", "2e", 0.6406, 0.25, 0.2882]], "relaxed_in": "r²SCAN", "starting_structure": "a calculated one from the Alexandria database"}, "values": {"unscreened_plasma_energy_of_free_electrons_eV": 2.6, "least_unscreened_plasma_energy_over_polarisations_eV": 1.58, "polarisation_of_plasmon_and_onset": "in the direction in which the crystal conducts best", "lowest_plasmon_eV": 11.71, "interband_onset_eV": null, "reflectance_percent": {"450 nm": 46, "550 nm": 54, "633 nm": 55, "650 nm": 56}, "permittivity_at_633_nm": {"ε1": -2.5, "ε2": 17}, "interband_ε2": {"0.5 eV": 12, "0.75 eV": 14, "1 eV": 16, "1.25 eV": 18, "1.5 eV": 26, "2 eV": 16, "3 eV": 8.6, "5 eV": 5.3}, "plasmonic_quality_−ε1/ε2_at_633_nm": 0.15, "colour_CIELAB": {"L*": 78, "a*": -1, "b*": 7, "C*": 7}, "sunlight_absorbed_by_an_opaque_piece_percent": 50, "daylight_through_a_10_nm_film_percent": 33, "width_of_hyperbolic_range_eV": 0.28, "absorption_of_a_small_sphere_in_water_um2_per_um3": {"400 to 700 nm": 25, "700 to 1350 nm": 4.9}, "mean_interband_ε2_from_800_to_2500_nm": 17}, "ground_state": {"method": "r²SCAN", "program": "dft", "energy_above_hull_meV_per_atom": 50, "magnetic_order": "none"}, "notes_on_the_results": {"notes": ["The free electrons' plasma energy is 2.60 eV (3.6 along b, 2.2 along a and 1.6 perpendicular to the ab plane). The plasmon is given for light polarised in the direction in which the crystal conducts best. That polarisation's ε₁ first rises through zero at 0.95 eV, but with an ε₂ of 13 that is too damped to count as a plasmon. The lowest zero that is sharp, or has little loss, is the plasmon at 11.71 eV.", "Up to 8 eV, the mean ε₂ of the transitions between bands has local peaks of 27 at 1.6 eV and 6.1 at 5.4 eV. For light polarised in the direction in which the crystal conducts best, the ε₂ of the transitions between bands is already over 1 at 0.3 eV, the lowest energy that is looked at, so no onset is given. A clear window, in which it stays under 1 just above the plasmon, is looked for only where the plasmon lies under 5 eV.", "At 633 nm, by axis, ε is −10 + 17i at 41° from c, −3.2 + 19i along b and 6.0 + 15i at 21° from a. Depending on the polarisation, the reflectance runs from 44 to 65%, a contrast of 21 points.", "Between 0.5 and 5 eV, a small sphere of it in water absorbs with its most prominent peak at 4.20 eV, where its cross-section for each volume is 67 μm² per μm³ and ε is −1.7 + 4.1i for the polarisation that absorbs most. The sphere's plasmon needs ε₁ near −3.5 and a small ε₂.", "From 0.40 eV to 0.68 eV the crystal is hyperbolic: ε₁ is negative for one polarisation and positive for another, and in both larger in size than ε₂. The loss matters least at 0.44 eV, where ε is −58 + 39i along b and 16 + 10i at 39° from c. Its lower end is set by the positive ε₁, and just beyond it ε is 11 + 12i at 37° from c. Its upper end is set by the negative ε₁, and just beyond it ε is −15 + 16i along b."]}, "run_times": {"this_property": ["r²SCAN single point with independent-particle optics (8 atoms, 288 k-points, 144-point k-mesh for the optics, 131 bands, k·p interpolation between the k-points): 92 s on 4 vCPUs (AMD EPYC)."]}}